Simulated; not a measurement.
{"formula": "Eu2BiS4", "space_group": "Pnma", "property": "orbital make-up of the electronic states", "method": {"name": "r²SCAN, with Löwdin's projections of the states", "program": "our DFT code", "known_error": "In our tests on 61 crystals, our DFT code and VASP agreed within 0.05 eV on a centre and 1 point on a share nine times in ten, but another choice of orbitals often changes a share by 10 to 60% of itself, and typically moves a centre by 0.1 eV, or by 0.3 for an early metal's d and 0.7 for a metal's p."}, "notes": ["Our DFT code projects the states on free atoms' orbitals, made orthogonal by Löwdin's method, and our own script averages over energy, so counts and shares are approximate.", "A shell's centre is the mean energy of the middle 80% of its filled states, over all its element's atoms, and its marks are the means around their 10% and 90% points. Its count includes its share of the bonds, so a formally empty shell has one too.", "Energies are from the Fermi level, and states are counted down to −12 eV, or −17 for Eu 5d, Bi 6s, Bi 6p and S 3p. A shell may have gaps between its marks, so its centre is a mean and needn't be a level. Weight in a distant band can pull a mark far out, and the centre too.", "Densities of states are of both spins, and are converged to about 5%, except beside narrow peaks and in dips. Those at the Fermi level are averaged over about 0.1 eV, so beside a steep edge they take in its tail.", "The rest of the states lies in shells that aren't named, such as most elements' outer s, or in no orbital, as between the atoms. Most metals' empty p shells aren't projected on, so their neighbours' counts and shares take in part of that weight.", "The d shell of Eu is wide enough to take in part of the neighbours' states, so its weight in the filled states and at the Fermi level can be too high.", "These states are calculated without spin–orbit coupling, which would split Bi 6p and Eu 4f.", "The remaining notes are on the crystal's structure and ground state.", "r²SCAN can make the volume of a compound of divalent Eu 5% too small.", "r²SCAN can choose the wrong magnetic order in a metal."], "caution": "The crystal's structure or ground state is in some doubt; see the notes after the results.", "values": {"filled_shells": {"Eu 5d": {"electrons_per_atom": 1.6, "centre_eV": null, "lower_mark_eV": null, "upper_mark_eV": -1.4}, "Eu 4f": {"electrons_per_atom": 6.6, "centre_eV": -0.6, "lower_mark_eV": -1.0, "upper_mark_eV": -0.2}, "Bi 6s": {"electrons_per_atom": 1.9, "centre_eV": -10.27, "lower_mark_eV": -13.9, "upper_mark_eV": -3.1}, "Bi 6p": {"electrons_per_atom": 2.1, "centre_eV": null, "lower_mark_eV": null, "upper_mark_eV": -2.2}, "S 3p": {"electrons_per_atom": 4.7, "centre_eV": -2.5, "lower_mark_eV": -4.2, "upper_mark_eV": -1.2}}, "states_at_the_fermi_level_per_eV_per_atom": 1.13, "mean_states_per_eV_per_atom_in_ranges_from_the_fermi_level": {"−1.5 to 0 eV": 1.58, "−0.3 to 0 eV": 0.69, "0 to 0.3 eV": 0.48, "0 to 1.5 eV": 0.096}, "shares_at_the_fermi_level_percent": {"Eu 4f": 87, "S 3p": 9, "Eu 5d": 2, "the rest": 1}, "states_at_the_fermi_level_per_eV_per_atom_of_its_element": {"Eu 5d": 0.072, "Eu 4f": 3.45, "Bi 6s": 0.03, "Bi 6p": 0.035, "S 3p": 0.19}}, "structure": {"cell": {"a": 11.64, "b": 4.043, "c": 14.549}, "sites": [["Eu", "4c", 0.1105, 0.25, 0.0983], ["Eu", "4c", 0.2704, 0.25, 0.3474], ["Bi", "4c", 0.0628, 0.25, 0.6073], ["S", "4c", 0.0197, 0.25, 0.2911], ["S", "4c", 0.06, 0.25, 0.9064], ["S", "4c", 0.2588, 0.25, 0.6997], ["S", "4c", 0.3268, 0.25, 0.9829]], "relaxed_in": "r²SCAN", "starting_structure": "a calculated one from the Materials Project"}, "ground_state": {"method": "r²SCAN", "program": "our DFT code", "energy_above_hull_meV_per_atom": 0, "magnetic_order": "ferromagnetic"}, "notes_on_the_results": {"notes": ["Part of Eu 5d lies far down, among the s bands, which pull its lower mark down to −12.4 eV, and can pull its centre too, which comes out at −4.40 eV, so neither is given as a value.", "Part of Bi 6p lies far down, among the s bands, which pull its lower mark down to −11.9 eV, and can pull its centre too, which comes out at −4.62 eV, so neither is given as a value.", "Within 1.5 eV of the Fermi level the density of states, per eV and atom and averaged over about 0.1 eV, is highest (3.50) at −0.45 eV. It stays above half of that from −0.88 to −0.33 eV. Unaveraged, it is under 0.002, as in a gap or a very light band, from about +0.28 to +1.48 eV.", "The remaining notes are on the crystal's structure and ground state.", "The ground state's Fermi level lies about 0.2 eV below a gap of about 1.2 eV, with 4 holes between them for every 28 atoms. r²SCAN puts europium's filled 4f states too high, which often closes a gap, and then makes its magnetic order unreliable. In that functional the crystal's electrons nearly fill whole bands, so the real one may well be a semiconductor."]}, "run_times": {"this_property": ["Our DFT code, r²SCAN single point with density of states (28 atoms, 81 k-points, 480-point k-mesh for the density of states, spin-polarised): 8.6 min on 16 vCPUs (AMD EPYC)."]}}